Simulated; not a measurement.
{"formula": "NbAuZnAl", "space_group": "Pmmm", "property": "Mössbauer parameters", "of": {"nucleus": "197Au"}, "method": {"name": "r²SCAN", "program": "dft", "known_error": "Those of linear gold(I) were 11 to 38% too small, and those of square-planar gold(III) up to 1.9 mm/s off, most of all where the measured one is near zero."}, "notes": ["Spin–orbit coupling is left out, which can move the gradients at and beside Au. In our tests it moved some heavy elements' by next to nothing, and Bi's in Bi₂Se₃ by over half.", "The line was fitted to shifts from −1.47 to +2.45 mm/s, so one outside that range may be further off."], "structure": {"cell": {"a": 3.795, "b": 4.071, "c": 4.132}, "sites": [["Nb", "1a", 0, 0, 0], ["Au", "1g", 0, 0.5, 0.5], ["Zn", "1d", 0.5, 0, 0.5], ["Al", "1f", 0.5, 0.5, 0]], "relaxed_in": "r²SCAN", "starting_structure": "a calculated one from the Alexandria database"}, "values": {"sites": {"Au": {"isomer_shift_mm_per_s": null, "quadrupole_splitting_mm_per_s": 3.15, "Vzz_1e21_V_per_m2": 29.6, "asymmetry": 0.13, "Vzz_axis": "along a"}}}, "ground_state": {"method": "r²SCAN", "program": "dft", "energy_above_hull_meV_per_atom": 58, "magnetic_order": "none"}, "notes_on_the_results": {"notes": ["The parameters are for atoms at rest. Velocities are for the γ ray of 77.3 keV. The splitting has the sign of eQVzz, for the ground level's tabulated quadrupole moment Q of +547 mb (Stone, IAEA, INDC(NDS)-0833, 2021).", "At Au the isomer shift comes out as +3.93 mm/s.", "By Löwdin's projections in the DFT code, Au's d orbitals hold 9.58 electrons, and dxy + dx²−y² − (dxz + dyz)/2 − dz² is −0.06, with z along the axis of Vzz. These counts move charge from anions to cations, so they compare only between sites with like neighbours, and to about 0.03 electron. A positive imbalance makes Vzz more positive, but uneven p orbitals, which aren't counted, often outweigh it.", "The isomer shift is against a source in Pt, from the density at the nucleus by a straight line that is fitted to the measured shifts of 12 sites. It misses those by nearly a fifth of their range, so the shift isn't given as a value."]}, "run_times": {"this_property": ["r²SCAN single point with electric field gradients (4 atoms, 15,162 k-points): 2.6 min on 4 vCPUs (Intel Xeon).", "r²SCAN single point with electric field gradients on a coarser k-mesh as a check (4 atoms, 5,880 k-points): 28 s on 4 vCPUs (Intel Xeon).", "r²SCAN single point (4 atoms, 3,072 k-points): 27 s on 4 vCPUs (AMD EPYC).", "Together these used 14 vCPU-minutes."]}}